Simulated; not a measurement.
{"formula": "BaAl2Si2O8", "space_group": "P-3", "property": "band gap under pressure", "method": {"name": "r²SCAN, from cells of slightly less and more volume with the shape and atoms relaxed, at 0 K", "program": "dft", "known_error": "In our tests of r²SCAN on nine mostly stiff crystals without moments, the gap's dE/d ln V was on average 1.0 eV from the measured one and its dE/dP 7 meV per GPa, though a soft crystal's error per GPa can be many times that."}, "notes": ["The remaining notes are on the crystal's structure and ground state.", "The gap in r²SCAN is typically 20 to 30% too narrow, by our tests."], "values": {"gap_slope_with_pressure_meV_per_GPa": 36.3, "gap_slope_with_log_volume_eV": -3.15, "least_direct_gap_slope_with_log_volume_eV": -3.19, "hydrostatic_bulk_modulus_GPa": 86.7}, "structure": {"cell": {"a": 5.299, "c": 7.822}, "sites": [["Ba", "1a", 0, 0, 0], ["Al", "2d", "1/3", "2/3", 0.2951], ["Si", "2d", "1/3", "2/3", 0.7158], ["O", "2d", "1/3", "2/3", 0.5128], ["O", "6g", 0.0112, 0.4387, 0.7925]], "relaxed_in": "r²SCAN", "starting_structure": "a calculated one from the Materials Project"}, "ground_state": {"method": "r²SCAN", "program": "dft", "energy_above_hull_meV_per_atom": 0, "band_gap_eV": 5.58, "magnetic_order": "none"}, "notes_on_the_results": {"notes": ["With 2% less and more volume (steps of 0.02 in ln V), and the shape and atoms relaxed, the pressure changes by +1.84 and −1.63 GPa, which is a bulk modulus of 86.7 GPa. Each 1% of volume changes a by 0.24% and c by 0.52%.", "The r²SCAN gap changes by +60 meV when squeezed and by −66 meV when stretched, so dE/d ln V is −3.15 eV and dE/dP is 36.3 meV per GPa.", "The least direct gap changes by +62 meV when squeezed and by −65 meV when stretched, so its dE/d ln V is −3.19 eV and its dE/dP is 36.8 meV per GPa."]}, "run_times": {"this_property": ["r²SCAN relaxation in a fixed cell, 5 runs (13 atoms, 192 k-points): from 7 s (3 steps) to 22 s (6 steps) on 16 vCPUs, summing to 71 s.", "r²SCAN single point with band energies, 3 runs (13 atoms, 48 k-points, bands at 48 k-points): 13 s each on 4 vCPUs (Intel Xeon), summing to 39 s.", "Together these used 22 vCPU-minutes."]}}